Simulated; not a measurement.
{"formula": "RbNaAl2Si2", "space_group": "P4mm", "property": "plasma frequency and Fermi velocity", "method": {"name": "r²SCAN", "program": "The DFT code and BoltzTraP2 26.3.1", "known_error": "In our tests on 28 metals, its plasma frequencies missed the measured ones by 13% in the median and were mostly too high, most of all in the magnets Fe and FeSn, at 1.7 and 2.6 times the measured."}, "notes": ["BoltzTraP2 interpolated the bands from 5796 irreducible k-points. The sums over the Fermi surface are at 300 K, without spin–orbit coupling. The plasma frequency is Drude's, unscreened. All electrons are taken to have one mean free path λ, which isn't calculated. Correlations that make electrons heavier are left out."], "caution": "Some of these results are doubtful; see the notes after them.", "structure": {"cell": {"a": 4.167, "c": 8.692}, "sites": [["Rb", "1a", 0, 0, 0], ["Na", "1b", 0.5, 0.5, 0.3405], ["Al", "2c", 0.5, 0, 0.6226], ["Si", "1a", 0, 0, 0.4444], ["Si", "1b", 0.5, 0.5, 0.7919]], "relaxed_in": "r²SCAN", "starting_structure": "a calculated one from the Open Quantum Materials Database"}, "values": {"plasma_frequency_eV": 1.7, "rms_fermi_velocity_1e5_m_per_s": 3.99, "resistivity_times_mean_free_path_1e-16_ohm_m2": 78.2, "lowest_plasma_frequency_eV": 0.15, "highest_plasma_frequency_eV": 2.09, "resistivity_times_mean_free_path_along_best_axis_1e-16_ohm_m2": 52.4, "resistivity_times_mean_free_path_along_worst_axis_1e-16_ohm_m2": null}, "ground_state": {"method": "r²SCAN", "program": "dft", "energy_above_hull_meV_per_atom": 14, "magnetic_order": "none"}, "notes_on_the_results": {"notes": ["The plasma frequency is 2.09 eV in the ab plane and 0.15 along c, with a root mean square of 1.70. On their own k-mesh, these sums have 0.18 states per eV and atom at the Fermi level.", "The resistivity times λ is 52.4 × 10⁻¹⁶ Ω m² in the ab plane and 5800 along c, with a harmonic mean of 78.2. A product of over 999 isn't given as a value, since it is only rough, and the k-mesh's noise can make it far too low.", "A plasma frequency under 0.2 eV may be mostly the k-mesh's noise."]}, "run_times": {"this_property": ["r²SCAN single point with band energies, 2 runs (6 atoms, 294 k-points): 13 s (bands at 60 k-points) and 14 s (bands at 135 k-points) on 4 vCPUs (Intel Xeon).", "r²SCAN single point with band energies, 10 runs (6 atoms, 294 k-points): from 4 s (bands at 320 k-points) to 41 s (bands at 2,176 k-points) on 16 vCPUs, summing to 2.5 min.", "BoltzTraP2, band interpolation and Boltzmann transport, 5 runs (6 atoms, 4 bands): from 4 s (60 irreducible k-points) to 31 s (2,176 irreducible k-points) on 4 vCPUs (Intel Xeon), summing to 50 s.", "BoltzTraP2, band interpolation and Boltzmann transport (6 atoms, 4 bands, 5,796 irreducible k-points): 3.7 min on 32 vCPUs (AMD EPYC).", "Together these used 2.7 vCPU-hours."]}}